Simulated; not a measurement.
{"formula": "LaNi2In", "space_group": "Pmma", "property": "surface energy and work function", "of": {"face": "(1 0 1)", "terminations": ["La, with Ni at 0.09 Å beneath it as cut", "Ni, with In at 0.25 Å beneath it as cut"]}, "method": {"name": "r²SCAN on a slab", "program": "dft", "known_error": "In our r²SCAN tests, work functions were 0.2 eV too low on average and up to 0.7 (37 faces of 16 crystals), and five elements' mean surface energies within 21% of measurement; compounds' are untested."}, "notes": ["The slab has no spin, so any moment that Ni would take up at the face is left out.", "The surface stress is rough: in our test on one face of a metal, it went from 0.8 to 1.9 N/m with the mesh and the thickness.", "The cut breaks 16.4 La–In (3.37 to 3.48 Å), 13.7 La–Ni (2.70 to 3.12 Å), 11.0 Ni–Ni (2.55 to 3.04 Å) and 2.7 Ni–In (2.74 Å) bonds per nm², for the two new faces together.", "The slab's two sides differ, so its energy and stress are their means, and any pair of numbers is in the order of the terminations.", "The slab is bare and stoichiometric. A learned potential (PET-OMat) chose its cut and starting positions, from which r²SCAN relaxed it, with its middle held. A reconstruction may have been missed, and no other thickness was tried."], "values": {"mean_surface_energy_J_per_m2": 1.16, "work_function_eV": [2.65, 4.19], "mean_tensile_surface_stress_averaged_over_directions_N_per_m": 1.3, "outer_atoms_move_out_from_slab_middle_A": [{"La": 0.03}, {"Ni": -0.38}]}, "structure": {"cell": {"a": 5.264, "b": 4.108, "c": 7.152}, "sites": [["La", "2e", 0.25, 0, 0.2716], ["Ni", "2b", 0, 0.5, 0], ["Ni", "2e", 0.25, 0, 0.8941], ["In", "2f", 0.25, 0.5, 0.6642]], "relaxed_in": "r²SCAN", "starting_structure": "a calculated one from the Materials Project", "slab": {"atoms": 24, "thickness_A": 12.7, "surface_cell": {"a": 4.11, "b": 8.88, "gamma": 90.0}}}, "ground_state": {"method": "r²SCAN", "program": "dft", "energy_above_hull_meV_per_atom": 4, "magnetic_order": "none"}, "notes_on_the_results": {"notes": ["Another cut of this face gives 1.22 J/m², as the mean of its two sides."]}, "run_times": {"this_property": ["The learned potential PET-OMat, first guess at the structure, which DFT may not use (8 atoms): 14 s on 4 vCPUs (AMD EPYC).", "The learned potential PET-OMat, screening and relaxations of candidate slabs, 3 runs (at most 112 atoms): from 56 s (1 face) to 2.5 min (13 faces) on 16 vCPUs, summing to 4.6 min.", "r²SCAN relaxation in a fixed cell (16 atoms, 63 k-points, cell with vacuum, 5 steps): 76 s on 4 vCPUs (Intel Xeon Platinum 8375C).", "r²SCAN single point, 2 runs: 55 s (16 atoms, 154 k-points, cell with vacuum) and 57 s (8 atoms, 1,540 k-points) on 4 vCPUs.", "r²SCAN relaxation in a fixed cell, 4 runs (cell with vacuum): from 53 s (24 atoms, 45 k-points, 5 steps) to 2.7 min (48 atoms, 25 k-points, 5 steps) on 16 vCPUs (AMD EPYC), summing to 6.0 min.", "r²SCAN single point, 8 runs: from 24 s (8 atoms, 1,456 k-points) to 2.6 min (48 atoms, 49 k-points, cell with vacuum) on 16 vCPUs (AMD EPYC), summing to 7.7 min.", "Together these used 5.1 vCPU-hours.", "These runs were for 5 cuts of its faces together."]}}